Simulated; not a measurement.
{"formula": "Ca2Ag3TaO6", "space_group": "C2/m", "property": "refractive index and optical absorption", "method": {"name": "r²SCAN by independent particles, moved to HSE06's gap, without excitons, local fields, phonons or spin–orbit coupling", "program": "dft", "known_error": "In our tests on 54 crystals with direct gaps over 1.2 eV, it missed the refractive index measured below the gap by 3% on average, while Abbe numbers were about a quarter too high, and absorption near the edge was often only half the measured."}, "notes": ["The onsets share the error of HSE06's gap. In our tests on 25 oxides of early transition metals to which it gave 2 to 4 eV, HSE06 missed the measured gap, mostly an edge of absorption, by 0.4 eV on average, and was usually too wide.", "The remaining notes are on the crystal's structure and ground state.", "r²SCAN puts Cu's and Ag's filled d levels too high, so such a compound's gap is typically 0.8 to 1.5 eV too narrow, and can close."], "values": {"refractive_index_at_long_wavelengths": 2.13, "electronic_permittivity": 4.55, "refractive_index_at_589_nm": 2.22, "refractive_index_at_589_nm_by_polarisation": {"perpendicular to the ab plane": 2.2, "along a": 2.23, "along b": 2.23}, "birefringence_at_long_wavelengths": 0.014, "birefringence_at_589_nm": 0.027, "abbe_number": 17, "onset_of_direct_absorption_at_1_per_μm_eV": 3.46, "onset_above_band_gap_eV": 0.23, "onset_of_direct_absorption_at_10_per_μm_eV": 4.29, "direct_absorption_at_589_nm_per_μm": 0, "efficiency_of_an_ideal_solar_cell_0.5_μm_thick_by_direct_absorption_percent": 1.6}, "structure": {"cell": {"a": 5.827, "b": 10.102, "c": 6.546, "beta": 107.6}, "sites": [["Ag", "2a", 0, 0, 0], ["Ag", "4g", 0, 0.3477, 0], ["Ca", "4h", 0, 0.1667, 0.5], ["Ta", "2d", 0, 0.5, 0.5], ["O", "4i", 0.1522, 0, 0.3289], ["O", "8j", 0.0871, 0.3547, 0.3299]], "relaxed_in": "r²SCAN", "starting_structure": "a guess, made by putting other elements into another crystal's structure, and relaxing or resizing it with learned potentials"}, "ground_state": {"method": "r²SCAN", "program": "dft", "energy_above_hull_meV_per_atom": 0, "magnetic_order": "none"}, "notes_on_the_results": {"notes": ["Every transition is moved up by 0.98 eV, which makes the least direct gap 3.26 eV, as in HSE06. The band gap in HSE06 is 3.23 eV, and without phonons nothing is absorbed between the two.", "The transition across r²SCAN's least direct gap, at Γ, is weak: its Kane energy 2|p|²/m is 0.31 eV, as a mean over polarisations. That is summed over the 2 transitions within about 0.03 eV of the lowest. The first transition at that point whose mean Kane energy is 1 eV or more lies 2.11 eV higher.", "Some polarisation reaches 1 per μm at 3.29 eV, and at 3.91 eV all of them do, a spread of 0.62 eV. The first polarisation lies along b and the last at 35° from c, 90° apart.", "Up to 10 eV, the mean ε₂, smoothed, has peaks of 7.7 at 5.2 eV and 6.1 at 6.1 eV."]}, "run_times": {"this_property": ["HSE06 single point with band energies (12 atoms, 4×4×4 k-mesh, bands at 2 k-points): 26 s on 16 vCPUs (AMD EPYC).", "r²SCAN single point with independent-particle optics, 2 runs (12 atoms, 100 k-points): 18 s (1 k-point for the optics, 34 empty bands) and 21 min (54 empty bands) on 4 vCPUs (AMD EPYC).", "Together these used 92 vCPU-minutes."]}}